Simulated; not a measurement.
{"subject": "Segregation of Cu in place of Si to the coincidence interface of Si-terminated CoSi2(111) with β-Si3N4(0001)", "series": ["Guests in place of Si at the coincidence interface of Si-terminated CoSi2(111) with β-Si3N4(0001), in which the guest changes", "Cu in place of Si at the interfaces of CoSi2 (fluorite), in which the other material or the faces that meet changes"], "method": "Plane-wave PAW r²SCAN, at a cutoff of 510 eV, with no spin–orbit coupling, zero-point energy or entropy. The periodic cell has 116 sites and one guest for every 0.49 nm² of the interface, 7.5 Å from its images. Its size is fixed, and its second interface, whose atoms are held, is 15.3 Å away across the CoSi2. The learned potential PET-MAD proposed forms at the interface from 36 starts. r²SCAN relaxed 4 of those forms, mostly the likeliest to be lowest. The perfect crystal, in a cell of 96 sites, was searched likewise. Throughout, the perfect crystal included, the guest replaces one Si atom. It may prefer another sort of site, which isn't compared here. A guest beside a vacancy wasn't tried, and a large one may lie lower there. Nor was it tried on the sites of the Si3N4 or inside that, where it may lie lower. Relaxations ran to 0.015 eV/Å, looser than the program's default, on 6 k-points with a Gaussian smearing of 0.25 eV. Each energy is a single point on 42 k-points, at a smearing of 0.15 eV, with a search for lower electronic states, extrapolated to no smearing. In those the program solves a few k-points and interpolates to the rest, which isn't its default, and the search's trials take a coarser mesh. The other cells' meshes are about as dense. The other methods are such single points on r²SCAN's lowest structures, scaled to their own volume of CoSi2: PBEsol (480 eV, lengths × 0.9993) and RPBE (480 eV, lengths × 1.0144). Neighbours are an element's atoms up to 1.25 times as far as its nearest. A segregation energy is a form's energy less that of the guest's lowest form in the perfect crystal, so a negative one means that the interface binds it. Whether the guest would dissolve or precipitate isn't tested.", "known_errors": "In our tests on 6 cases at interfaces, twice the area moved the lowest segregation energy by 0.04 eV on average (8% of the mean size, and at most 0.11 eV), and the change in the work of separation by 0.07 eV on average (8% of the mean size, and at most 0.18 eV). Harder searches on other potentials found a form over 0.05 eV lower, in the bulk or at the interface, in none of 20 random cases, and on the faces in 4 of 20. None of those tests had a compound wire or SiO2. ", "lab_check": "Too few measurements could be compared to pass or fail our segregation energies at interfaces. Against the only one, a loosely measured enthalpy at Al's interface with Al₂O₃, r²SCAN bound the guest too weakly, by 57% of the measured size.", "clean_interface": {"method": "r²SCAN", "surface_cells_of_wire_and_partner": [4, 1], "angle_between_their_shortest_lattice_vectors_deg": 0.0, "wire_strain_percent": 0, "partner_principal_strains_percent": [-1.2, -1.2], "wire_thickness_A": 15.3, "partner_thickness_A": 11.9, "wire_atoms_in_a_full_layer": 12, "wire_atoms_added_at_the_interface": 0, "wires_outer_layers": [{"atoms": 12, "spacing_from_the_partners_first_layer_A": 2.38}], "pairs_across_the_interface": {"Co-N": {"shortest_A": 2.93}, "Co-Si": {"shortest_A": 2.3, "within_2.84_A": {"pairs_per_nm2": 6.1, "mean_A": 2.3}}, "Si-N": {"shortest_A": 1.77, "within_2.18_A": {"pairs_per_nm2": 8.2, "mean_A": 1.8}}, "Si-Si": {"shortest_A": 2.6, "within_2.66_A": {"pairs_per_nm2": 6.1, "mean_A": 2.6}}}, "a_layer_of_the_wire": "It has 3 planes, over which its values are means. The outermost plane is 1.64 Å from the partner's first layer.", "work_of_separation_J_m2": 3.08, "work_of_parting_one_layer_within_the_wire_J_m2": 3.13, "found_by": "learned potentials' searches over translations and the number of the wire's formula units, with the lowest forms relaxed in r²SCAN. The orientation and termination were chosen, and the interface was kept sharp."}, "doubts": ["Some of these results are doubtful; see the notes after them."], "in_the_perfect_crystal": [{"form": "in place of Si", "r²SCAN": {"site_without_the_guest": {"neighbours": "4 Co at a mean 2.30 Å and 6 Si at a mean 2.66 Å", "Voronoi_volume_A3": 13.5}, "guest_to_neighbours_A": {"Co": [2.33, 2.33, 2.33, 2.33], "Si": [2.67, 2.67, 2.67, 2.67, 2.67, 2.67]}, "guest_Voronoi_volume_A3": 13.8, "largest_move_of_the_host_A": 0.03, "guest_Bader_charge_e": 0.09}}], "at_the_interface": [{"form": "in place of Si, 2.3 Å from the plane", "such_places_per_nm2": 6.13, "r²SCAN": {"site_without_the_guest": {"neighbours": "4 Co at a mean 2.31 Å and 6 Si at a mean 2.65 Å", "Voronoi_volume_A3": 13.2}, "guest_to_neighbours_A": {"Si": [2.3, 2.49, 2.51, 2.62, 2.83], "Co": [2.37, 2.39, 2.43, 2.54]}, "guest_Voronoi_volume_A3": 13.5, "largest_move_of_the_host_A": 0.23, "guest_Bader_charge_e": -0.01, "segregation_energy_eV": -0.46}}, {"form": "in place of Si, 2.2 Å from the plane (the roomiest site)", "such_places_per_nm2": 2.04, "r²SCAN": {"site_without_the_guest": {"neighbours": "4 Co at a mean 2.31 Å and 6 Si at a mean 2.66 Å", "Voronoi_volume_A3": 13.6}, "guest_to_neighbours_A": {"Co": [2.31, 2.32, 2.32, 2.36], "Si": [2.68, 2.68, 2.68, 2.69, 2.7, 2.7]}, "guest_Voronoi_volume_A3": 13.9, "largest_move_of_the_host_A": 0.04, "guest_Bader_charge_e": 0.08, "segregation_energy_eV": -0.17}}, {"form": "in place of Si, 1.1 Å from the plane (the tightest site)", "such_places_per_nm2": 2.04, "r²SCAN": {"site_without_the_guest": {"neighbours": "1 N at a mean 1.86 Å, 3 Co at a mean 2.24 Å and 6 Si at a mean 2.55 Å", "Voronoi_volume_A3": 11.5}, "guest_to_neighbours_A": {"N": [2.11], "Co": [2.33, 2.33, 2.34], "Si": [2.36, 2.37, 2.37, 2.68, 2.68, 2.68]}, "guest_Voronoi_volume_A3": 11.9, "largest_move_of_the_host_A": 0.13, "guest_Bader_charge_e": 0.03, "segregation_energy_eV": 0.04}}, {"form": "in place of Si, 0.7 Å from the plane", "such_places_per_nm2": 6.13, "r²SCAN": {"site_without_the_guest": {"neighbours": "1 N at a mean 1.77 Å and 3 Co at a mean 2.32 Å", "Voronoi_volume_A3": 13.2}, "guest_to_neighbours_A": {"N": [1.91], "Co": [2.29, 2.49, 2.5], "Si": [2.47, 2.58, 2.67, 2.91, 2.95, 3.0]}, "guest_Voronoi_volume_A3": 13.9, "largest_move_of_the_host_A": 0.25, "guest_Bader_charge_e": 0.25, "segregation_energy_eV": 0.05}}], "lowest_form": {"segregation_energy_eV": {"r²SCAN": -0.46, "PBEsol": -0.41, "RPBE": -0.41}, "agreement": "The methods agree on the sign. In r²SCAN, PBEsol and RPBE the interface binds the guest. They span 0.05 eV, or 11% of the largest."}, "cohesion": {"method": "The cell is parted between its two materials by 13 Å of vacuum, with a dipole correction, and relaxed. The change in the work of separation is the guest's energy on the faces less that in its lowest form at the interface (Rice and Wang's measure), so a positive one strengthens it and a negative one embrittles it. This is ideal brittle parting, with no plasticity, and it matters only as far as the guest gathers there. r²SCAN relaxed 5 of the potential's forms on the faces. The two materials stay joined at the cell's second interface.", "lab_check": "This sort missed its lab check, of the sign of a guest's effect on adhesion. With the guest in the lowest form that counted on either face, r²SCAN (in some cases r²SCAN+rVV10) had the right sign in 12 of 13 cases where it lowers a measured adhesion, and in 6 of 11 where it raises one (3 of 11 before we found values on oxides' faces unsound, and stopped counting them). With the guest kept on the wire's face those were 9 of 13 and 9 of 11. Most of the measurements are loose, and a bare face can be far more reactive than a real one.", "doubts": ["Some of these results are doubtful; see the notes after them."], "with_the_guest_on_the_face_of_the_wire": {"form": "0.4 Å beyond the outermost plane of the face of CoSi2, with one Si site left empty 1.8 Å away", "r²SCAN": {"site_without_the_guest": {"neighbours": "4 Co at a mean 2.31 Å and 6 Si at a mean 2.62 Å", "Voronoi_volume_A3": 13.2}, "guest_off_that_site_A": 1.83, "guest_to_neighbours_A": {"Si": [2.3, 2.3, 2.3], "Co": [2.44, 2.44, 2.44]}, "largest_move_of_the_host_A": 0.19, "guest_Bader_charge_e": -0.04, "change_in_work_function_eV": -0.41, "segregation_energy_eV": -0.58}, "change_in_work_of_separation_eV_per_guest": {"r²SCAN": -0.12, "PBEsol": 0.07, "RPBE": -0.08}, "at_this_coverage": {"r²SCAN": {"J_m2": -0.04, "percent_of_the_clean_work": -1.3}}, "agreement": "The methods disagree on the sign. In r²SCAN and RPBE it lowers the work of this parting, which may not be the easiest. In PBEsol it raises the work of this parting, which may not be the easiest. They span 0.19 eV, or 158% of the largest."}, "with_the_guest_on_the_face_of_the_other_material": "No form there counted, so there's no value, though that parting may be the easier one.", "notes_on_the_results": {"doubts": ["So its faces are metastable, and the value of a guest that disturbs them is unsure by up to about 0.8 eV."]}}, "structure": {"about": "The lowest form at the interface, relaxed in r²SCAN, in Å, from the guest outwards. The interface is normal to z.", "cell": [[7.517, 0.0, 0.0], [-3.759, 6.51, 0.0], [3.759, -2.17, 27.273]], "atoms": "Cu 0.00 0.00 0.00; Si 0.07 -1.68 1.57; Co -0.08 0.27 -2.35; Co -0.27 2.22 0.85; Co -2.17 -0.83 0.71; Si 1.82 -0.79 -1.50; Si 1.76 1.34 1.20; Co 2.23 -0.85 0.86; Si -1.95 -0.78 -1.56; Si -0.14 2.40 -1.51; Si -2.18 1.40 1.59; N 0.41 -1.09 3.20; Si 1.78 -2.96 0.06; Si -0.12 -1.89 -3.09; Si 2.00 -0.45 3.09; Si 0.16 2.08 3.11; Si 1.78 1.39 -3.07; Si -3.78 0.55 -0.05; N 1.81 1.35 3.09; Si -1.95 1.40 -3.09; Co 1.79 -2.95 -2.29; Co -2.04 -2.96 -2.28; Co -3.83 0.37 -2.27; N -2.89 1.37 3.21; Si -0.09 0.29 -4.61; Si 3.74 -2.21 1.64; Si -3.87 2.56 -1.53; Si -0.40 -1.52 4.64; Co -3.98 2.74 0.82; N -0.56 1.58 4.61; N -1.95 -0.81 4.63; Si 3.65 -1.83 -3.06; Si -2.12 0.88 4.65; N 2.79 -0.81 4.61; N -0.57 -3.22 4.60; Co -0.09 -1.88 -5.37; Si -4.25 2.42 3.08; Co 1.79 1.38 -5.37; Co -1.97 1.38 -5.38; N 4.18 -2.73 3.24; Si -3.85 0.31 -4.60; Si 5.35 -2.99 -0.04; Si -1.97 3.55 -4.60; N 0.43 -1.05 6.09; Si 2.00 -0.34 6.07; Si 0.24 2.04 6.08; Si 1.79 -0.79 -6.14; N 1.81 1.36 6.05; Si -1.97 -0.79 -6.13; Si 4.19 -1.80 4.66; Si -0.09 2.47 -6.13; Co 3.67 -1.87 -5.36; N -2.94 1.38 6.09; Si -3.85 2.47 -6.14; Si -0.38 -1.49 7.55; N -0.58 1.59 7.54; Si -4.33 2.38 6.07; N -1.95 -0.81 7.56; Si -0.07 -1.85 -7.66; N 4.17 -2.76 6.10; Si -2.16 0.89 7.55; Si 1.80 1.38 -7.67; Si -1.99 1.38 -7.67; N 2.80 -0.82 7.54; Si -5.74 3.55 -4.59; N -0.56 -3.20 7.53; Co 1.85 -0.78 -8.45; Co -1.96 -0.80 -8.44; Si 3.70 -1.90 -7.66; Co -0.10 2.42 -8.44; Si 4.19 -1.83 7.56; N 0.43 -1.04 9.01; Si -0.07 0.24 -9.21; Si 2.00 -0.34 8.99; Si 0.23 2.04 9.00; N 1.80 1.36 8.99; N -2.95 1.38 9.02; Co -3.87 2.50 -8.45; Si 3.18 2.39 8.99; Si -3.80 0.33 -9.21; Si -1.96 3.55 -9.12; N 4.17 -2.76 9.02; Si -0.39 -1.49 10.48; N -0.58 1.61 10.46; N -1.96 -0.80 10.49; Si -2.14 0.90 10.48; N 2.78 -0.82 10.46; Si 1.97 -0.80 -10.70; Si -0.16 2.30 -10.70; N -0.55 -3.20 10.46; Si -1.96 -0.80 -10.80; Si 4.18 -1.82 10.48; Si -5.77 3.56 -9.21; Co 0.04 0.04 -11.55; Si -3.93 2.60 -10.70; N 0.40 -1.04 11.95; Si 1.96 -0.32 11.90; Co -1.96 3.54 -11.38; Si 0.26 2.08 11.90; N 1.80 1.37 11.90; Co -3.69 0.51 -11.55; Si 1.80 1.37 -11.95; N -2.93 1.36 11.95; Si -0.18 -2.06 -12.31; Si -1.76 1.37 -12.31; Si 3.58 -1.71 -12.31; N 4.17 -2.72 11.95; N -0.53 1.65 13.34; Co -5.98 3.56 -11.55; Si -0.31 -1.57 13.46; N -1.96 -0.80 13.46; N 2.72 -0.80 13.34; Si -2.12 1.01 13.46; N -0.54 -3.26 13.34; Si 4.07 -1.85 13.46; Si 6.95 -4.16 11.90"}, "notes_on_the_results": {"doubts": ["This cell is only 7.5 Å wide, so its energies depend on the coverage. "]}, "run_times": ["relaxations with the learned potential PET-MAD, which propose the guest's sites, 3 runs (96 to 116 atoms): 56 to 140 s each on 16 vCPUs (AMD EPYC, Intel Xeon).", "r²SCAN relaxation, 14 runs (96 to 116 atoms): 70 to 325 s each on 8 vCPUs (AMD EPYC, Intel Xeon).", "r²SCAN single point, with a search for lower electronic states, in the DFT code, 7 runs (96 to 116 atoms): 477 to 2,197 s each on 8 vCPUs (AMD EPYC, Intel Xeon).", "PBEsol stresses of the perfect crystal, for its lattice, in the DFT code (3 atoms): 6 s on 16 vCPUs (AMD EPYC).", "PBEsol single point, with a search for lower electronic states, in the DFT code, 4 runs (96 to 116 atoms): 275 to 503 s each on 8 vCPUs (AMD EPYC, Intel Xeon).", "RPBE stresses of the perfect crystal, for its lattice, in the DFT code (3 atoms): 6 s on 16 vCPUs (AMD EPYC).", "RPBE single point, with a search for lower electronic states, in the DFT code, 4 runs (96 to 116 atoms): 225 to 735 s each on 8 vCPUs (AMD EPYC, Intel Xeon).", "r²SCAN relaxation, 2 runs (116 atoms): 11 to 14 s each on one H100.", "r²SCAN single point, with a search for lower electronic states, in the DFT code (116 atoms): 40 s on one H200.", "r²SCAN single point, with a search for lower electronic states, in the DFT code, 2 runs (116 atoms): 34 to 47 s each on one H100.", "PBEsol single point, with a search for lower electronic states, in the DFT code, 2 runs (116 atoms): 22 to 29 s each on one H100.", "PBEsol single point, with a search for lower electronic states, in the DFT code (116 atoms): 23 s on one H200.", "RPBE single point, with a search for lower electronic states, in the DFT code, 2 runs (116 atoms): 20 to 22 s each on one H100.", "RPBE single point, with a search for lower electronic states, in the DFT code (116 atoms): 22 s on one H200."]}